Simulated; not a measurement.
{"formula": "SrLa2Pd4As4", "space_group": "Pmmm", "property": "orbital make-up of the electronic states", "method": {"name": "r²SCAN, with Löwdin's projections of the states", "program": "our DFT code", "known_error": "In our tests on 61 crystals, our DFT code and VASP agreed within 0.05 eV on a centre and 1 point on a share nine times in ten, but another choice of orbitals often changes a share by 10 to 60% of itself, and typically moves a centre by 0.1 eV, or by 0.3 for an early metal's d and 0.7 for a metal's p."}, "notes": ["Our DFT code projects the states on free atoms' orbitals, made orthogonal by Löwdin's method, and our own script averages over energy, so counts and shares are approximate.", "A shell's centre is the mean energy of the middle 80% of its filled states, over all its element's atoms, and its marks are the means around their 10% and 90% points. Its count includes its share of the bonds, so a formally empty shell has one too.", "Energies are from the Fermi level, and states are counted down to −12 eV, or −17 for La 5d, As 4s and As 4p. A shell may have gaps between its marks, so its centre is a mean and needn't be a level. Weight in a distant band can pull a mark far out, and the centre too.", "Densities of states are of both spins, and are converged to about 5%, except beside narrow peaks and in dips. Those at the Fermi level are averaged over about 0.1 eV, so beside a steep edge they take in its tail.", "The rest of the states lies in shells that aren't named, such as most elements' outer s, or in no orbital, as between the atoms. Most metals' empty p shells aren't projected on, so their neighbours' counts and shares take in part of that weight.", "The empty d shell of Sr is projected on for the shares, and not for the counts.", "The d shells of Sr and La are wide enough to take in part of the neighbours' states, so their weight in the filled states and at the Fermi level can be too high.", "The f shell of La is empty in the free atom, so its count is mixed in from other states, and its weight in the filled states and at the Fermi level depends much on the projection."], "structure": {"cell": {"a": 4.209, "b": 4.336, "c": 12.824}, "sites": [["Sr", "1a", 0, 0, 0], ["La", "2r", 0, 0.5, 0.2976], ["Pd", "1c", 0, 0, 0.5], ["Pd", "1h", 0.5, 0.5, 0.5], ["Pd", "2s", 0.5, 0, 0.1917], ["As", "2s", 0.5, 0, 0.3838], ["As", "2t", 0.5, 0.5, 0.1013]], "relaxed_in": "r²SCAN", "starting_structure": "a calculated one, made by putting other elements into a structure from the Materials Project or the Crystallography Open Database and relaxing it with the learned potential PET-OMat"}, "values": {"filled_shells": {"La 5d": {"electrons_per_atom": 2.0, "centre_eV": -2.94, "lower_mark_eV": null, "upper_mark_eV": -0.6}, "La 4f": {"electrons_per_atom": 0.2, "centre_eV": -2.17, "lower_mark_eV": -4.8, "upper_mark_eV": -0.4}, "Pd 4d": {"electrons_per_atom": 9.2, "centre_eV": -3.51, "lower_mark_eV": -5.1, "upper_mark_eV": -1.9}, "As 4s": {"electrons_per_atom": 1.6, "centre_eV": -11.63, "lower_mark_eV": -12.6, "upper_mark_eV": -7.1}, "As 4p": {"electrons_per_atom": 3.8, "centre_eV": -3.59, "lower_mark_eV": -5.9, "upper_mark_eV": -1.0}}, "states_at_the_fermi_level_per_eV_per_atom": 0.25, "mean_states_per_eV_per_atom_in_ranges_from_the_fermi_level": {"−1.5 to 0 eV": 0.44, "−0.3 to 0 eV": 0.21, "0 to 0.3 eV": 0.32, "0 to 1.5 eV": 0.49}, "shares_at_the_fermi_level_percent": {"La 5d": 35, "As 4p": 21, "Pd 4d": 16, "Sr 4d": 10, "La 4f": 4, "As 4s": 2, "the rest": 13}, "states_at_the_fermi_level_per_eV_per_atom_of_its_element": {"Sr 4d": 0.26, "La 5d": 0.48, "La 4f": 0.053, "Pd 4d": 0.11, "As 4s": 0.014, "As 4p": 0.14}}, "ground_state": {"method": "r²SCAN", "program": "our DFT code", "energy_above_hull_meV_per_atom": 18, "magnetic_order": "none"}, "notes_on_the_results": {"notes": ["Part of La 5d lies far down, among the s bands, which pull its lower mark down to −8.1 eV, so that isn't given as a value.", "Within 1.5 eV of the Fermi level the density of states, per eV and atom and averaged over about 0.1 eV, is highest (0.69) at −0.80 eV. Within 1.5 eV of the Fermi level it is lowest (0.20) at −0.15 eV."]}, "run_times": {"this_property": ["Our DFT code, r²SCAN single point with density of states, 2 runs (11 atoms, 216 k-points, 1,200-point k-mesh for the density of states): 33 to 36 s each on 16 vCPUs (AMD EPYC).", "Of these, the runs added for the analysis of the shells (methods run: r²SCAN) used 8.8 vCPU-minutes.", "Of these, the runs added for the analysis of the Fermi level (methods run: r²SCAN) used 9.6 vCPU-minutes.", "A calculation may also rest on runs that weren't added for it."]}}